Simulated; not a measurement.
{"formula": "TiNbI6", "space_group": "C2/m", "property": "magnetic ground state among collinear orders", "method": {"name": "r²SCAN+U+rVV10 (U = 1.4 eV on Ti)", "program": "dft", "known_error": "On oxides and halides with a U in our tests, it told rightly whether a magnet has a net moment or is an antiferromagnet in 158 of 184, missed measured ordered moments by 0.3 μB on average, and gave an order to 10 of 11 that really have none. Its competing phases and elements may have used any of our builds. Put on one zero, their energies agreed within 0.13 meV per atom in nine of ten, but about one magnetic run in fifty ended in another state."}, "notes": ["The moments are spins alone, and a site's is that within a sphere whose radius is about 0.4 of its atom's shortest bond. That holds only a third to three quarters of a 4d or 5d ion's spin.", "A label such as Ti2 counts that element's sites, in the structure's order.", "The values with spin–orbit coupling rest on a further run, with no atom moved and the spins started along c. All the others leave it out.", "With a U, an order of the d orbitals can distort a crystal far more than it really does."], "caution": "Some of these results are doubtful; see the notes after them.", "values": {"magnetic_order": "ferrimagnetic", "kind_of_order_is_decided_in_this_method": true, "net_moment_μB_per_formula_unit": 2.0, "magnetisation_T": 0.079, "site_moments_μB": {"Ti2": 1.15, "Ti1": -0.77, "Nb": 1.27}, "with_spin_orbit": {"sizes_of_spin_moments_μB": {"Ti": {"from": 0.77, "to": 1.15}, "Nb": 1.27}, "net_spin_moment_μB_per_formula_unit": 1.99}, "without_it_on_the_same_k_points": {"sizes_of_spin_moments_μB": {"Ti": {"from": 0.77, "to": 1.15}, "Nb": 1.27}, "net_spin_moment_μB_per_formula_unit": 2.0}, "list_of_orders_from_another_structure_or_filling": [{"order": "spins opposed in all of the Nb–Ti pairs at 3.26 Å, none of the Ti–Ti pairs at 6.52 Å, none of the Nb–Nb pairs at 6.52 Å and 2/3 of the Ti–Ti pairs at 7.16 Å", "energy_meV_per_magnetic_atom": -142}, {"order": "spins opposed in all of the Nb–Ti pairs at 3.26 Å, none of the Ti–Ti pairs at 6.52 Å, none of the Nb–Nb pairs at 6.52 Å and 1/3 of the Ti–Ti pairs at 7.16 Å", "energy_meV_per_magnetic_atom": -142}, {"order": "the ground state's order (spins opposed in half of the Nb–Ti pairs at 3.26 Å, all of the Ti–Ti pairs at 6.52 Å, none of the Nb–Nb pairs at 6.52 Å and none of the Ti–Ti pairs at 7.16 Å)", "energy_meV_per_magnetic_atom": -128}, {"order": "Nb opposed to Ti (spins opposed in all of the Nb–Ti pairs at 3.26 Å, none of the Ti–Ti pairs at 6.52 Å, none of the Nb–Nb pairs at 6.52 Å and none of the Ti–Ti pairs at 7.16 Å)", "energy_meV_per_magnetic_atom": -105}, {"order": "parallel spins (0.7 μB on Ti and 0.9 μB on Nb)", "energy_meV_per_magnetic_atom": 0}]}, "structure": {"cell": {"a": 7.172, "b": 12.38, "c": 13.313, "beta": 90.5}, "sites": [["Ti", "2a", 0, 0, 0], ["Ti", "2c", 0, 0, 0.5], ["Nb", "4i", 0.0038, 0, 0.2473], ["I", "4i", 0.3173, 0, 0.6247], ["I", "4i", 0.323, 0, 0.1204], ["I", "8j", 0.1597, 0.1603, 0.8771], ["I", "8j", 0.1608, 0.1599, 0.3723]], "relaxed_in": "r²SCAN+U+rVV10 (U = 1.4 eV on Ti)", "starting_structure": "a calculated one from the Open Quantum Materials Database"}, "ground_state": {"method": "r²SCAN+U+rVV10", "program": "dft", "energy_above_hull_meV_per_atom": 38}, "notes_on_the_results": {"notes": ["By their coarse meshes of k-points, the list's energies can be several meV off.", "The crystal's structure is within 0.1 Å of space group P-31m.", "The crystal's relaxation began in space group P-31m with 8 atoms in the primitive cell, and didn't keep that symmetry.", "Spins are opposed in all of the Nb–Ti1 pairs at 3.29 Å and in none of the Nb–Ti2 pairs at 3.36 Å.", "This is the lowest state found from 14 collinear starts. The list's distances and energies, per Ti or Nb atom, are from rougher runs with fewer k-points, on the structure to which parallel spins first relaxed. With the full k-points, this state lies 21 meV per Ti or Nb atom below parallel spins. The order that is lowest in the list ends 3.8 meV per Ti or Nb atom above this one. The list leaves out further states, from −95 up.", "Parallel spins gain 86 meV per Ti or Nb atom on leaving the crystal's symmetry, under which the electrons share a degenerate level's orbitals equally. That comes from filling some of those orbitals rather than others, together with the distortion, and mostly from the filling if the atoms hardly move. The comparison of the orders allows for it.", "The list is from before parallel spins gained 86 meV per Ti or Nb atom, so its differences hold much of that gain, and aren't couplings of the spins.", "The electrons with a U may settle in several states, and this is the lowest that a search found in this cell. The orbitals with a U have less symmetry than the starting structure, and the atoms were free to follow.", "The crystal has moments on Nb, which has no U, and in our tests on such compounds so narrow a gap in r²SCAN+U+rVV10 was typically a seventh of HSE06's."]}}